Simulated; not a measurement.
{"formula": "Ba3(BO3)P", "space_group": "P6_3/mmc", "property": "point defect", "of": {"defect": "Si on B's site"}, "method": {"name": "DD-RSH-CAM supercell at one k-point, with the atoms held where r²SCAN left them after a search in PBEsol, and corrected for its size", "program": "VASP 6.6.1, with our DFT code for the band gap and the permittivities, and pydefect 0.10.1 for the correction", "known_error": "Seventeen donors' levels were 0.19 eV from measured ones on average, but the six deeper than 0.1 eV were 0.4 off and the worst 1.7."}, "notes": ["Charges from +1 to −1 were calculated, in a supercell of 48 atoms whose images lie 9.6 Å apart. There, at one mean-value k-point, away from Γ, VASP relaxed eight defect structures with PBEsol, and then, with r²SCAN, the best at each charge that the defect held. A relaxation stops, often at its first step in the second functional, once it is predicted to gain under 4 meV more in the first or 8 meV in the second, and that gain is counted. One that runs out of steps may have up to 50 meV left. The size correction (after Kumagai and Oba) uses a static permittivity of 14.5 to 15.4 by axis.", "VASP then ran DD-RSH-CAM on four of the defect's structures and on the perfect cell, with the atoms held. Those are the states that were stable in r²SCAN or might become so, and the hybrid hasn't tested any other charge. The valence-band top is the perfect cell's highest level, moved by r²SCAN's step from its k-point to the true top, and the gap of 2.9 eV is DD-RSH-CAM's by our DFT code. DD-RSH-CAM's share of exact exchange falls from 100% at short range to 21% at long range, which is the inverse of the crystal's electronic permittivity, and is half way between at 0.4 Å.", "Only the nearest neighbours are listed, so longer bonds may be left out.", "In our tests on nine oxides of Zn, Cd or main-group metals, DD-RSH-CAM's gap was always wider than the measured one, by 0.7 eV on average. So this gap may be too wide, and levels may lie nearer one edge or both than is given.", "The remaining notes are on the crystal's structure and ground state.", "The gap in r²SCAN is typically 20 to 30% too narrow, by our tests."], "caution": "Some of these results are doubtful; see the notes after them.", "structure": {"cell": {"a": 5.515, "c": 13.615}, "sites": [["Ba", "2b", 0, 0, 0.25], ["Ba", "4f", "1/3", "2/3", 0.5989], ["B", "2c", "1/3", "2/3", 0.25], ["P", "2a", 0, 0, 0], ["O", "6h", 0.4785, 0.957, 0.25]], "relaxed_in": "r²SCAN", "starting_structure": "a measured one from the Crystallography Open Database"}, "values": {"host_band_gap_eV": 2.88, "stable_charges": [1, 0, -1], "transition_levels": [{"charges": "+1/0", "above_valence_band_eV": 1.07, "below_conduction_band_eV": 1.81}, {"charges": "0/-1", "above_valence_band_eV": 1.55, "below_conduction_band_eV": 1.33}]}, "ground_state": {"method": "r²SCAN", "program": "our DFT code", "energy_above_hull_meV_per_atom": 0, "magnetic_order": "none"}, "notes_on_the_results": {"notes": ["As the Fermi level rises through the gap, the defect's charge goes from +1 to 0, then −1. (+1/0) lies 1.07 eV above the valence-band top and 1.81 eV below the conduction-band bottom. (0/−1) lies 1.55 eV above the valence-band top and 1.33 eV below the conduction-band bottom.", "Counting from the valence-band top, the study from r²SCAN's energies, in HSE06's gap of 2.3 eV, has (+1/0) unsettled at 0.52 eV; (0/−1) at 1.10 eV. That puts (0/−1) 1.17 eV below HSE06's conduction-band bottom. That study's energy at a charge of 0 isn't plain r²SCAN's, whose self-interaction tends to spread a carrier. The trapped hole's energy is taken from its orbital, as calculated in the same structure without that carrier.", "At a charge of +1, it has 3 O at 1.56 Å, where B had 3 O at 1.39 Å. At a charge of 0, with one unpaired electron and 82% of the atoms' spin on one Si and three O, it has 3 O at 1.62 Å, where B had 3 O at 1.39 Å, and lies 0.5 Å off the site. At a charge of −1, it has 3 O at 1.67 Å, where B had 3 O at 1.39 Å, and lies 0.7 Å off the site.", "At a charge of −1, DD-RSH-CAM leaves a force of 0.8 eV/Å, net of any in the perfect cell, on an atom, so that state might gain up to some tenths of an eV by relaxing. With self-interaction taken out, the study in r²SCAN traps a hole 1.10 eV from the valence-band top, at a charge of 0. Methods can differ by half an eV or more on such a carrier, even on one structure."]}, "run_times": {"this_property": ["Our DFT code, r²SCAN DFPT permittivity and Born charges with their ground state (16 atoms, 50 k-points, further k-points of its own for the field's response): 30 s on 16 vCPUs (AMD EPYC).", "Our DFT code, RPA@r²SCAN dielectric matrix at one q-point with its ground state (16 atoms, 4 k-points, 1,496 empty bands, 150 eV screening cutoff): 76 s on 16 vCPUs (Intel Xeon).", "Our DFT code, DD-RSH-CAM single point (16 atoms, 32 k-points): 41 s on 16 vCPUs (AMD EPYC).", "Our DFT code, DD-RSH-CAM's screened stand-in single point with band energies (16 atoms, 32 k-points, bands at 1 k-point): 53 s on 16 vCPUs (AMD EPYC).", "Our DFT code, r²SCAN single point (16 atoms, 32 k-points): 7 s on 4 vCPUs (AMD EPYC).", "Our DFT code, HSE06 single point with band energies (16 atoms, 32 k-points, bands at 1 k-point): 40 s on 16 vCPUs (AMD EPYC).", "Our DFT code, r²SCAN single point with band energies (16 atoms, 81 k-points, bands at 4 k-points): 11 s on 4 vCPUs (AMD EPYC).", "Our DFT code, r²SCAN DFPT Γ-point phonons, permittivity and Born charges with their ground state (16 atoms, 50 k-points, further k-points of its own for the field's response): 51 s on 16 vCPUs (AMD EPYC).", "pydefect, finite-size charge corrections, 14 runs: 2 to 3 s each on 4 vCPUs, summing to 30 s.", "Its runs, timed or not, include those on the perfect crystal, and the semilocal search for the defect's structures."]}}